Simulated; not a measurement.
{"formula": "Pd14SnTe", "space_group": "P4/mmm", "property": "band gap", "method": {"name": "HSE06, without phonons or spin–orbit coupling", "program": "dft", "known_error": "In our tests HSE06 closed several narrow gaps, of up to 0.3 eV, and an optical one of 0.75 eV. A zero can also be false where the real crystal has a lower symmetry."}, "notes": ["The calculation keeps the crystal's symmetry, so it could miss a gap that needs orbitals or charges to order, or atoms to pair."], "structure": {"cell": {"a": 5.739, "c": 7.569}, "sites": [["Pd", "1a", 0, 0, 0], ["Pd", "1c", 0.5, 0.5, 0], ["Pd", "2e", 0, 0.5, 0.5], ["Pd", "2f", 0, 0.5, 0], ["Pd", "8r", 0.2495, 0.2495, 0.2489], ["Sn", "1b", 0, 0, 0.5], ["Te", "1d", 0.5, 0.5, 0.5]], "relaxed_in": "r²SCAN", "starting_structure": "a calculated one from the Alexandria database"}, "values": {"band_gap_eV": 0.0, "band_gap_with_spin_orbit_eV": null}, "ground_state": {"method": "r²SCAN", "program": "dft", "energy_above_hull_meV_per_atom": 30, "band_gap_eV": 0.0, "band_gap_with_spin_orbit_eV": 0.0, "magnetic_order": "none"}, "notes_on_the_results": {"notes": ["HSE06 with spin–orbit coupling wasn't run, since so plain a metal would have no gap with it either."]}, "run_times": {"this_property": ["HSE06 single point with band energies (16 atoms, 64 k-points, bands at 4 k-points): 45 s on 16 vCPUs (Intel Xeon).", "HSE06 single point (16 atoms, 64 k-points): 20 s on 16 vCPUs (AMD EPYC).", "Together these used 17 vCPU-minutes."]}}